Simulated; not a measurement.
{"formula": "SrAu11Ge", "space_group": "C2/m", "property": "plasma frequency and Fermi velocity", "method": {"name": "r²SCAN", "program": "The DFT code and BoltzTraP2 26.3.1", "known_error": "In our tests on 28 metals, its plasma frequencies missed the measured ones by 13% in the median and were mostly too high, most of all in the magnets Fe and FeSn, at 1.7 and 2.6 times the measured."}, "notes": ["BoltzTraP2 interpolated the bands from 4736 irreducible k-points. The sums over the Fermi surface are at 300 K, without spin–orbit coupling. The plasma frequency is Drude's, unscreened. All electrons are taken to have one mean free path λ, which isn't calculated. Correlations that make electrons heavier are left out."], "values": {"plasma_frequency_eV": 4.59, "rms_fermi_velocity_1e5_m_per_s": 7.44, "resistivity_times_mean_free_path_1e-16_ohm_m2": 18.4, "lowest_plasma_frequency_eV": 4.28, "highest_plasma_frequency_eV": 5.02, "resistivity_times_mean_free_path_along_best_axis_1e-16_ohm_m2": 16.1, "resistivity_times_mean_free_path_along_worst_axis_1e-16_ohm_m2": 20.7}, "structure": {"cell": {"a": 5.502, "b": 13.242, "c": 7.147, "beta": 104.87}, "sites": [["Sr", "2a", 0, 0, 0], ["Au", "2c", 0, 0, 0.5], ["Au", "4e", 0.25, 0.25, 0], ["Au", "8j", 0.0677, 0.3933, 0.2207], ["Au", "8j", 0.1224, 0.1829, 0.3474], ["Ge", "2d", 0, 0.5, 0.5]], "relaxed_in": "r²SCAN", "starting_structure": "a calculated one from the Alexandria database"}, "ground_state": {"method": "r²SCAN", "program": "dft", "energy_above_hull_meV_per_atom": 36, "magnetic_order": "none"}, "notes_on_the_results": {"notes": ["The plasma frequency is 5.02 eV at 6° from [10−1], 4.45 along b and 4.28 at 21° from [101], with a root mean square of 4.59. On their own k-mesh, these sums have 0.28 states per eV and atom at the Fermi level.", "The resistivity times λ is 16.1 × 10⁻¹⁶ Ω m² along [10−1], 19.0 along b and 20.7 at 15° from [101], with a harmonic mean of 18.4."]}, "run_times": {"this_property": ["r²SCAN single point with band energies, 16 runs (13 atoms, 192 k-points): from 20 s (bands at 603 k-points) to 64 s (bands at 789 k-points) on 16 vCPUs, summing to 9.9 min.", "BoltzTraP2, band interpolation and Boltzmann transport, 4 runs (13 atoms): from 7 s (5 bands, 98 irreducible k-points) to 29 s (6 bands, 1,808 irreducible k-points) on 4 vCPUs (AMD EPYC), summing to 56 s.", "BoltzTraP2, band interpolation and Boltzmann transport (13 atoms, 6 bands, 4,736 irreducible k-points): 71 s on 32 vCPUs (AMD EPYC).", "Together these used 3.3 vCPU-hours."]}}